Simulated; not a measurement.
{"formula": "YAl3N4", "space_group": "Cm", "property": "point defect", "of": {"defect": "N on Al's site", "site": ["Al", "2a", 0.7509, 0, 0.4139]}, "method": {"name": "r²SCAN supercell at one k-point, searched from several starting structures in PBEsol, corrected for its size, and set against HSE06's band edges, with the energies of the states that are stable or nearly so from a larger supercell of 144 atoms", "program": "VASP 6.6.1, with our DFT code for the band edges and the permittivity, and pydefect 0.10.1 for the correction", "known_error": "This sort of defect wasn't checked systematically, but donors' levels deeper than 0.1 eV were 0.4 eV from measured ones on average, and anion vacancies' 0.6 eV; formation energies were 0.5 eV off for Schottky and Frenkel pairs, nearly all in halides, and a like calculation of neutral oxygen vacancies was 0.8 eV off; those tests had no larger supercell."}, "notes": ["The remaining notes are on the crystal's structure and ground state.", "The gap in r²SCAN is typically 20 to 30% too narrow, by our tests."], "caution": "Some of these results are doubtful; see the notes after them.", "structure": {"cell": {"a": 11.845, "b": 3.27, "c": 5.734, "beta": 118.32}, "sites": [["Y", "2a", 0, 0, 0], ["Al", "2a", 0.236, 0, 0.8851], ["Al", "2a", 0.4981, 0, 0.4855], ["Al", "2a", 0.7509, 0, 0.4139], ["N", "2a", 0.0531, 0, 0.6809], ["N", "2a", 0.3038, 0, 0.2897], ["N", "2a", 0.5733, 0, 0.2668], ["N", "2a", 0.7878, 0, 0.784]], "relaxed_in": "r²SCAN", "starting_structure": "an ordered model of a disordered alloy, made by putting other elements into a structure from the Materials Project or the Crystallography Open Database and relaxing it with the learned potential PET-OMat"}, "values": {"host_band_gap_eV": 3.71, "stable_charges": null, "transition_levels": [{"charges": "+2/0", "above_valence_band_eV": null, "below_conduction_band_eV": null}, {"charges": "0/-1", "above_valence_band_eV": 2.46, "below_conduction_band_eV": 1.25}, {"charges": "-1/-2", "above_valence_band_eV": 2.55, "below_conduction_band_eV": 1.16}, {"charges": "-2/-3", "above_valence_band_eV": 2.84, "below_conduction_band_eV": 0.87}], "formation_energy_with_fermi_level_at_valence_band_top_eV": {"+2": 3.05, "+1": 4.37, "0": 5.55, "-1": 8.01, "-2": 10.56, "-3": 13.4, "-4": 17.39}, "formation_energy_with_fermi_level_in_mid_gap_eV": 5.55, "growth_for_these_energies": {"favours_the_defect": "most", "chemical_potentials_from_elements_at_0_K_eV": {"N": -1.03, "Al": -2.23}, "in_equilibrium_with": ["the phases into which the crystal would decompose, in its place", "N₂ gas at 1000 K and 1 bar", "solid YN from the Materials Project"]}, "opposite_growth": {"chemical_potentials_from_elements_at_0_K_eV": {"N": -2.9, "Al": -0.36}, "in_equilibrium_with": ["the phases into which the crystal would decompose, in its place", "solid AlN from the Materials Project", "solid YAl₂ from the Materials Project"], "adds_to_formation_energy_eV": 3.74}, "unpaired_electrons": {"+2": 0, "0": 0, "-1": 1, "-2": 0, "-3": 1}}, "ground_state": {"method": "r²SCAN", "program": "our DFT code", "energy_above_hull_meV_per_atom": 276, "magnetic_order": "none"}, "notes_on_the_results": {"notes": ["Charges from +2 to −4 were calculated, in a supercell of 72 atoms whose images lie 9.8 Å apart. There, at one mean-value k-point, away from Γ, VASP relaxed a range of defect structures with PBEsol, and then, with r²SCAN, the best at each charge that the defect held. A relaxation stops, often at its first step in the second functional, once it is predicted to gain under 4 meV more in the first or 8 meV in the second, and that gain is counted. One that runs out of steps may have up to 50 meV left. The size correction (after Kumagai and Oba) uses a static permittivity of 9.6 to 11.5 by axis. Each of three sites of Al had its own search through the charges. The numbers here are for the site Al3, on which the defect costs least in r²SCAN, to within 0.05 eV, at a charge of 0.", "Aligned by the mean electrostatic potential, HSE06's valence-band top lies 0.68 eV below r²SCAN's, and its conduction-band bottom 0.03 eV above r²SCAN's, whose gap is 3.00 eV with the supercell's settings. Unless it is said below, a deep level stays put while those edges move, so its depth changes by that edge's shift.", "With r²SCAN, VASP also relaxed the states that are stable or nearly so in a larger supercell, of 144 atoms whose images lie 12.4 Å apart, and corrected them likewise. That changed their energies by +0.11 eV at +2, +0.11 eV at +1, +0.21 eV at 0, +0.24 eV at −1, −0.04 eV at −2, +0.01 eV at −3 and +0.14 eV at −4. The results include those changes, while the structures, the relaxation that follows a capture and any other state's energy are the first cell's. A still larger cell might move the formation energy by up to as much again, either way.", "A charge between +2 and 0 may be stable too.", "At a charge of +2, it has 3 N at 1.29 to 1.41 Å, where Al had 4 N at 1.86 to 2.00 Å, and lies 1.0 Å off the site, and one N atom has moved 1.1 Å off its site. At a charge of 0, it has 2 N at 1.30 to 1.38 Å, where Al had 4 N at 1.86 to 2.00 Å, and lies 1.0 Å off the site. At a charge of −1, with one unpaired electron and 58% of the atoms' spin on one N, it has 2 N at 1.38 to 1.45 Å, where Al had 4 N at 1.86 to 2.00 Å, and lies 0.9 Å off the site. At a charge of −2, it has 1 N at 1.28 Å, where Al had 4 N at 1.86 to 2.00 Å, and lies 2.3 Å off the site, and one N atom has moved 0.9 Å away from the defect's site. At a charge of −3, with one unpaired electron and 83% of the atoms' spin on two N, it has 1 N at 1.39 Å, where Al had 4 N at 1.86 to 2.00 Å, and lies 2.3 Å off the site, and one N atom has moved 1.0 Å away from the defect's site.", "These energies put the crystal 276 meV per atom above its competing phases of other formulas, so it is taken as level with them, which narrows the chemical potentials' range or fixes them.", "Its structures include those of a second search, for the crystal's doping limits, which chooses its own starting structures and charges. That search found the best at a charge of +2. It also ran states on another site of Al. At a charge of −5 they would be more stable, so the stable charges and levels on that site may differ. Each of those new best structures, as PBEsol had it, was also relaxed at the charges beside its own, which gave no clearly lower state in which the defect holds its charge. Such a structure was kept in place of the first search's only if r²SCAN put it over 0.05 eV lower, both with and without the size correction and the band edges' moves. As a check on the capture, its final charge was relaxed in r²SCAN from the initial charge's structure. It ended in another structure, 0.84 eV above the state that is counted, or 0.78 eV above it with the size correction.", "The levels on the other sites are only for information, and are from r²SCAN's energies in the first supercell, counted from HSE06's valence-band top. On Al2 it costs 0.32 eV more in mid-gap. On Al1 it costs 0.92 eV more in mid-gap.", "N₂ is taken as no richer than at 1000 K and 1 bar, and all else is at 0 K. No growth is in equilibrium with so unstable a crystal. Its own atoms' chemical potentials are on average 0.28 eV higher than those that are used, and one element's may be several times that, which would shift the formation energies, but not the levels.", "The size correction reaches 3.2 eV in the first supercell, so the energy at a charge of −3 and −4 is less sure. The charge −1 is stable by only 0.05 eV, which is within this method's error, so it may not be stable at all. At a charge of −2 and −3 it has moved so far that it is really an interstitial beside a vacancy. Only the nearest neighbours are listed, so longer bonds may be left out. An element's sites are numbered in the order in which the structure lists them. HSE06 often makes so wide a gap too narrow, by a few tenths of an eV or, in the widest, by over 2 eV, so levels may lie further from one edge or both than is given, and one just inside the true gap may be missed. The edges' error also passes into the formation energies of charged states, and of those with a shallow or localised carrier.", "At some charges this defect may have a lower structure than the one that is described here, on this site or another. So the values that this is likeliest to change aren't given, and the others are for the structures that were found."]}, "run_times": {"this_property": ["Our DFT code, r²SCAN single point (8 atoms, 96 k-points): 4 s on 4 vCPUs (AMD EPYC).", "Our DFT code, HSE06 single point with band energies (8 atoms, 108 k-points, bands at 3 k-points): 39 s on 16 vCPUs (AMD EPYC).", "Our DFT code, r²SCAN single point with band energies (8 atoms, 225 k-points, bands at 4 k-points): 8 s on 4 vCPUs (AMD EPYC).", "Our DFT code, r²SCAN DFPT Γ-point phonons, permittivity and Born charges with their ground state (8 atoms, 96 k-points, further k-points of its own for the field's response): 10 s on 16 vCPUs (AMD EPYC).", "pydefect, finite-size charge corrections, 128 runs: 2 to 4 s each on 4 vCPUs, summing to 5.0 min.", "A calculation may also rest on runs that weren't added for it.", "Its runs, timed or not, include those on the perfect crystal, and any on an element, but not those behind its hull of competing phases."]}}